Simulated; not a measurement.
{"property": "core-level binding energies and their shifts (XPS)", "surface": "bare CoSi₂(111), ending in a Si–Co–Si trilayer", "species": "HI (hydrogen iodide), after a reaction on the surface. It is split into I (bonded to the surface's Co and Si) and H (bonded to the surface's Co). Within the adsorbate 1 I–H bond opened.", "structure_from": "r²SCAN+rVV10 in our DFT code relaxed it, after a search with a learned potential. That search was for the whole adsorbate and met this product on the way, so other products may lie lower, and the barrier to it wasn't calculated. In that functional it lies at -2.22 eV from the clean slab and the free adsorbate.", "series": ["Core levels of the products of the adsorption of the hydrogen halides on bare CoSi₂(111), ending in a Si–Co–Si trilayer, changing the halogen", "Core levels of the products of the adsorption of HI on bare silicides and aluminides, changing the compound"], "slab": "The slab was cut from the bulk crystal, with 3 Si–Co–Si trilayers. The lowest is held at the bulk's places. Here its cell has 54 Si, 27 Co, I and H in all, on 1.10 nm², which makes 0.91 of the added species per nm².", "definition": "A binding energy is the energy that takes one electron out of that atom's core shell, with the other electrons relaxed and the nuclei held, as in the main line of an X-ray photoelectron spectrum (XPS). It counts from the Fermi level. For a shift from a gas, the clean face's work function is added. A shift is this line less the other, so that a positive one is a higher binding energy. Its initial-state part is the change in the depth of the shell's Kohn–Sham level without a hole, and its final-state part is the rest, which is negative where the hole is better screened. Satellites, multiplets and vibrations are left out.", "method": "Plane-wave PAW DFT in VASP 6.6.1, in r²SCAN, RPBE and PBEsol, all on that one structure, with a cutoff of 450 eV, real-space projectors, Gaussian smearing of 0.15 eV, a shifted 3×3 mesh, and the Coulomb kernel cut off across the vacuum. The PAW files are Si_GW, Co, I and H. Each energy is the difference of two self-consistent total energies, with and without the hole (ΔSCF). The hole is spherical and has no spin, and the rest of the core is frozen. The runs have no spin. The electron goes to the Fermi level. Our own classical correction, for a charge and its mirror image with the calculated dipole, takes out the repulsion of the hole's periodic images. Charges are Bader's, from critic2, and count the hole's own. They're only a rough guide to a shift, since a hole makes its atom's basin swell, and the border between two atoms of one element moves easily. So a species' gain of Bader electrons overstates what the hole draws from the slab, most of all where its atom is bonded to the surface. A bond here is a distance within about 0.4 Å of the sum of two covalent radii.", "scale": "The calculation gives only differences, so each functional is made to match one measured line of each element, which no shift depends on: I 3d5/2 at 627.56 eV in HI gas (as given by Beach, 1985); Co 2p3/2 at 778.06 eV from the Fermi level in CoTe₂ (as given by Shelke et al., 2025); Si 2p3/2 at 107.1 eV in SiH4 gas (our estimate from the 107.3 eV that Ozaki et al., 2016 give for Si 2p, which we take for the doublet's centre).", "known_errors": "Our lab check was on faces of metals, clean and with atoms or small molecules. r²SCAN missed 19 measured shifts of the substrate's own top atoms by 0.07 eV on average, or 20% of their mean size (RPBE by 0.06 eV and PBEsol by 0.06 eV), and by 0.1 at most, and had the right sign in 15 of the 15 of 0.2 eV or more. It missed 34 binding energies by 0.20 eV on average, or 0.05% (RPBE by 0.26 eV and PBEsol by 0.27 eV), and by 0.7 at most. In a change of those from one species or surface to another it missed by 0.29 eV, or 23% of the changes' mean size. That met our own marks. It had no case like this one, with such a species on this sort of substrate, so these values' errors may be larger. The scale of Co is set in a metallic crystal, and carries over to other materials less well. On such scales r²SCAN's binding energies of gases were off from measurements by -0.1 to +0.1 eV for Sn, -1.2 to -0.3 eV for Ti, -1.1 to -0.3 eV for Cr, +0.3 to +0.4 eV for Fe and +0.2 to +0.9 eV for Co (at most 0.3%), and no other element was tested. A distance between such a line and another element's has that error too, and shifts between like compounds should be surer. On the molecules by which we chose the PAW files, r²SCAN's shifts differed on average from those of all-electron PySCF, whose whole core relaxes, by 0.05 eV for I (1%; 3 molecules; 0.32 eV in the final-state part alone), 0.04 eV for Co (5%; 2 molecules; 0.17 eV in the final-state part alone) and 0.18 eV for Si (7%; 6 molecules; 0.11 eV in the final-state part alone). In tests on Al, Cu or Ru, a line moved by 0.02 eV on average and 0.07 at most with the holes twice as far apart, at the same coverage (6 holes, in PBEsol); by 0.01 eV on average and 0.02 at most with a finer k-mesh (6 holes, in PBEsol); by 0.04 eV on average and 0.14 at most with a cutoff of 600 eV and exact projectors (6 holes, in r²SCAN). At the top of a tall species the holes' distance moved one by 0.11 eV. No thicker slab of a metal was tested. No shift of a surface species from a free molecule was checked against measurements, and such a one also has the error of the face's vacuum level. The lines are for this coverage, and include the field of the species in the other cells. In three PBEsol tests outside metals, a quarter of the coverage moved a line by 0.14 to 0.37 eV, or 14 to 27% of the species' change to the vacuum level. A line also depends on its structure: bonds 0.02 Å shorter moved one molecule's Hf 4f by 0.22 eV.", "substrate": {"about": "Its own lines are of a hole in a supercell of 81 atoms of the bulk crystal, at the slab's calculated lattice. The scales' crystals have lattices of their own, so even a pure metal's line can differ a little from the one that sets its scale.", "binding_energy_eV": {"Co 2p3/2": {"r²SCAN": 778.54, "RPBE": 778.61, "PBEsol": 778.59}, "Si 2p3/2": {"r²SCAN": 99.39, "RPBE": 99.5, "PBEsol": 99.58}}, "clean_face's_work_function_eV": {"r²SCAN": 5.29, "RPBE": 5.06, "PBEsol": 5.2}, "work_function_with_the_species_in_r²SCAN_eV": 5.06}, "lines": [{"line": "I 3d5/2", "atom": "I1", "which_is": "I, bonded to Co and Si of the surface", "atoms_like_it_with_itself": 1, "bond_lengths_ang": {"surface Co": [2.63], "surface Si": [2.72]}, "height_over_the_clean_face's_outermost_heavy_atom_ang": 2.1, "binding_energy_eV": {"r²SCAN": 619.3, "RPBE": 619.39, "PBEsol": 619.41}, "shifts": [{"from": "free HI's I bonded to H", "eV": {"r²SCAN": -2.97, "RPBE": -3.11, "PBEsol": -2.95}, "initial-state_part_in_r²SCAN_eV": 0.82, "final-state_part_in_r²SCAN_eV": -3.79}], "in_r²SCAN": {"bader_charge_without_and_with_the_hole_e": [-0.28, 0.07], "species'_gain_of_bader_electrons_with_the_hole": 0.65, "correction_for_the_hole's_images_already_included_eV": -0.01}}, {"line": "Co 2p3/2", "atom": "Co2", "which_is": "surface Co bonded to 7 Si, and to I of the species", "atoms_like_it_with_itself": 1, "bond_lengths_ang": {"Si": "2.29 to 2.36", "species I": [2.63]}, "height_over_the_clean_face's_outermost_heavy_atom_ang": -0.5, "binding_energy_eV": {"r²SCAN": 778.26, "RPBE": 778.32, "PBEsol": 778.32}, "shifts": [{"from": "the substrate's own line", "eV": {"r²SCAN": -0.28, "RPBE": -0.29, "PBEsol": -0.27}, "initial-state_part_in_r²SCAN_eV": -0.15, "final-state_part_in_r²SCAN_eV": -0.13}], "in_r²SCAN": {"bader_charge_without_and_with_the_hole_e": [-0.88, -0.62], "correction_for_the_hole's_images_already_included_eV": 0.0}}, {"line": "Si 2p3/2", "atom": "Si3", "which_is": "surface Si bonded to 3 Co and 2 Si, and to I of the species", "atoms_like_it_with_itself": 1, "bond_lengths_ang": {"Co": [2.2, 2.24, 2.29], "Si": [2.6, 2.61], "species I": [2.72]}, "height_over_the_clean_face's_outermost_heavy_atom_ang": 0.0, "binding_energy_eV": {"r²SCAN": 99.5, "RPBE": 99.57, "PBEsol": 99.66}, "shifts": [{"from": "the substrate's own line", "eV": {"r²SCAN": 0.11, "RPBE": 0.07, "PBEsol": 0.08}, "initial-state_part_in_r²SCAN_eV": 0.25, "final-state_part_in_r²SCAN_eV": -0.14}], "in_r²SCAN": {"bader_charge_without_and_with_the_hole_e": [0.94, -0.11], "correction_for_the_hole's_images_already_included_eV": 0.0}}, {"line": "Co 2p3/2", "atom": "Co4", "which_is": "surface Co bonded to H and 7 Si", "atoms_like_it_with_itself": 1, "bond_lengths_ang": {"H": [1.57], "Si": "2.24 to 2.37"}, "height_over_the_clean_face's_outermost_heavy_atom_ang": -0.5, "binding_energy_eV": {"r²SCAN": 778.51, "RPBE": 778.56, "PBEsol": 778.55}, "shifts": [{"from": "the substrate's own line", "eV": {"r²SCAN": -0.03, "RPBE": -0.05, "PBEsol": -0.04}, "initial-state_part_in_r²SCAN_eV": 0.09, "final-state_part_in_r²SCAN_eV": -0.12}], "in_r²SCAN": {"bader_charge_without_and_with_the_hole_e": [-0.9, -0.66], "correction_for_the_hole's_images_already_included_eV": 0.0}}], "agreement_of_the_functionals": {"shifts_whose_sign_they_agree_on": 2, "shifts_whose_sign_they_disagree_on": 0, "other_shifts_within_0.1_eV_of_zero_in_one_or_more": 2, "their_mean_span": "0.06 eV, or 7% of the shifts' mean size"}, "clean_face's_top_atoms'_binding_energies_in_r²SCAN_eV": ["Si bonded to 3 Co and 3 Si, 0.0 Å deep: 98.54", "Co bonded to 7 Si, 0.7 Å deep: 778.24", "Si bonded to 4 Co and 3 Si, 1.4 Å deep: 99.23", "Si bonded to 4 Co, 2.9 Å deep: 99.33"], "structure": {"about": "In Å, with z along the outward normal. The atoms with lines are numbered, and the rest of the species and the slab's nearest atoms follow.", "cell_ang": [[11.259, 0.0, 0.0], [-5.629, 9.75, 0.0], [0.0, 0.0, 20.0]], "atoms": ["I1 0.00 0.00 0.00", "Co2 0.41 0.17 -2.59", "Si3 -1.54 -0.90 -2.05", "Co4 -1.48 -3.07 -2.60", "H -1.55 -2.41 -1.17", "Co -3.34 0.16 -2.73", "Si -3.39 -4.20 -2.05", "Si 0.44 -4.19 -2.05", "Si 2.37 -0.95 -2.09", "Si 0.41 2.43 -2.09", "Si 0.40 -1.99 -3.48", "Si -1.47 -5.22 -3.50", "Si 2.28 1.25 -3.49", "Si -1.46 1.26 -3.50", "Si 0.41 0.17 -4.95", "Si -3.37 -2.01 -3.53", "Si -1.47 -3.08 -4.97"]}, "run_times": ["the ground state of a slab in VASP, in PBEsol and then RPBE and then r²SCAN (83 atoms): 948 s on 16 vCPUs (AMD EPYC).", "a core hole of a slab in VASP, in PBEsol and then RPBE and then r²SCAN, 4 runs (83 atoms): 905 to 2,393 s each on 16 vCPUs (AMD EPYC)."]}